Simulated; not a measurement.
{"formula": "C20H14N2O8", "space_group": "P-1", "property": "point defect", "of": {"defect": "N vacancy"}, "method": {"name": "DD-RSH-CAM supercell at one k-point, with the atoms held where r²SCAN+rVV10 left them after a search in PBEsol, and corrected for its size", "program": "VASP 6.6.1, with our DFT code for the band gap and the permittivities, and pydefect 0.10.1 for the correction", "known_error": "Seven anion vacancies' levels were 0.2 eV from measured ones on average."}, "notes": ["Charges from +3 to −1 were calculated, in a supercell of 132 atoms whose images lie 10.9 Å apart. There, at one mean-value k-point, away from Γ, VASP relaxed nine defect structures with PBEsol, and then, with r²SCAN+rVV10, the best at each charge that the defect held. A relaxation stops, often at its first step in the second functional, once it is predicted to gain under 4 meV more in the first or 8 meV in the second, and that gain is counted. One that runs out of steps may have up to 50 meV left. The size correction (after Kumagai and Oba) uses a static permittivity of 3.3 to 8.5 by axis.", "Only the nearest neighbours are listed, so longer bonds may be left out.", "In our tests on nine oxides of Zn, Cd or main-group metals, DD-RSH-CAM's gap was always wider than the measured one, by 0.7 eV on average. So this gap may be too wide, and levels may lie nearer one edge or both than is given."], "caution": "Some of these results are doubtful; see the notes after them.", "values": {"host_band_gap_eV": 3.99, "stable_charges": [0], "further_charges_may_be_stable": true, "transition_levels": []}, "structure": {"cell": {"a": 3.629, "b": 10.012, "c": 12.196, "alpha": 67.95, "beta": 83.53, "gamma": 84.18}, "sites": [["C", "2i", 0.034, 0.2123, 0.2861], ["C", "2i", 0.0462, 0.659, 0.321], ["C", "2i", 0.0966, 0.9774, 0.4589], ["C", "2i", 0.1134, 0.7295, 0.1888], ["C", "2i", 0.1142, 0.29, 0.1677], ["C", "2i", 0.1684, 0.0673, 0.3347], ["C", "2i", 0.2879, 0.5373, 0.3171], ["C", "2i", 0.3677, 0.6018, 0.1907], ["C", "2i", 0.3788, 0.0071, 0.2588], ["C", "2i", 0.4502, 0.0898, 0.1403], ["H", "2i", 0.015, 0.4016, 0.1253], ["H", "2i", 0.1345, 0.7344, 0.6615], ["H", "2i", 0.2092, 0.8664, 0.4832], ["H", "2i", 0.2754, 0.3869, 0.4774], ["H", "2i", 0.3796, 0.2961, 0.0092], ["H", "2i", 0.3846, 0.9501, 0.9219], ["H", "2i", 0.4926, 0.8962, 0.2929], ["O", "2i", 0.005, 0.8409, 0.1117], ["O", "2i", 0.1418, 0.3043, 0.6015], ["O", "2i", 0.4095, 0.4147, 0.3936], ["O", "2i", 0.4344, 0.4323, 0.8861], ["N", "2i", 0.3186, 0.2281, 0.0985]], "relaxed_in": "r²SCAN+rVV10", "starting_structure": "a measured one from the Crystallography Open Database"}, "ground_state": {"method": "r²SCAN+rVV10", "program": "our DFT code", "energy_above_hull_meV_per_atom": 295, "magnetic_order": "none"}, "notes_on_the_results": {"notes": ["VASP then ran DD-RSH-CAM on three of the defect's structures and on the perfect cell, with the atoms held. Those are the states that were stable in r²SCAN or might become so, and the hybrid hasn't tested any other charge. The valence-band top is the perfect cell's highest level, moved by r²SCAN's step from its k-point to the true top, and the gap of 4.0 eV is DD-RSH-CAM's by our DFT code. DD-RSH-CAM's share of exact exchange falls from 100% at short range to 31% at long range, which is the inverse of the crystal's electronic permittivity, and is half way between at 0.4 Å.", "A charge of +1 or −1 isn't counted, since its last carriers may belong to the host, and stay near the defect only in so small a cell. But it may be a real state of the defect.", "As the Fermi level rises through the gap, the defect's charge seems to go from +1 to 0, then −1. (+1/0) isn't settled, and came out 0.98 eV above the valence-band top and 3.01 eV below the conduction-band bottom. (0/−1) isn't settled, and came out 3.05 eV above the valence-band top and 0.94 eV below the conduction-band bottom.", "Counting from the valence-band top, the study from r²SCAN+rVV10's energies, in HSE06's gap of 2.3 eV, has no level in the gap.", "At a charge of +1, its nearest H (at first 1.06 Å away) moves about 0.7 Å outwards, and two C have formed a bond of 1.48 Å. At a charge of 0, with one unpaired electron and 70% of the atoms' spin on six C, its nearest H (at first 1.06 Å away) moves about 0.7 Å outwards, and two C have formed a bond of 1.46 Å. At a charge of −1, one H atom nearby moves 1.0 Å towards the site, and then has 1 C at 1.08 Å, while 3 other H atoms move 0.5 to 0.8 Å, and two C have formed a bond of 1.45 Å.", "At a charge of +1, DD-RSH-CAM leaves a force of 1.9 eV/Å, net of any in the perfect cell, on an atom, so that state might gain up to some tenths of an eV by relaxing.", "The remaining notes are on the crystal's structure and ground state.", "Its volume ends 6% smaller than in the measured structure from which it began. The calculation leaves out thermal and zero-point expansion.", "In our tests on crystals of molecules, so narrow a gap in r²SCAN+rVV10 was typically 25 to 40% narrower than HSE06's, which may itself be too narrow."]}, "run_times": {"this_property": ["Our DFT code, r²SCAN DFPT permittivity and Born charges with their ground state (44 atoms, 60 k-points, further k-points of its own for the field's response): 21 s on 16 vCPUs (AMD EPYC).", "Our DFT code, RPA@r²SCAN dielectric matrix at one q-point with its ground state (44 atoms, 3 k-points, 1,699 empty bands, 150 eV screening cutoff): 68 s on 16 vCPUs (Intel Xeon).", "Our DFT code, DD-RSH-CAM single point (44 atoms, 48 k-points): 4.0 min on 32 vCPUs (Intel Xeon).", "Our DFT code, DD-RSH-CAM's screened stand-in single point with band energies (44 atoms, 48 k-points, bands at 2 k-points): 5.1 min on 32 vCPUs (Intel Xeon).", "Our DFT code, r²SCAN single point, 2 runs (44 atoms): 5 s (32 k-points) and 15 s (108 k-points) on 16 vCPUs (AMD EPYC).", "Our DFT code, r²SCAN single point with band energies, 3 runs (44 atoms): from 5 s (48 k-points, bands at 4 k-points) to 20 s (32 k-points, bands at 106 k-points) on 16 vCPUs (AMD EPYC), summing to 37 s.", "Our DFT code, HSE06 single point with band energies (44 atoms, 48 k-points, bands at 2 k-points): 3.6 min on 32 vCPUs (Intel Xeon).", "Our DFT code, r²SCAN DFPT Γ-point phonons, permittivity and Born charges with their ground state (44 atoms, 60 k-points, further k-points of its own for the field's response): 96 s on 16 vCPUs (AMD EPYC).", "pydefect, finite-size charge corrections, 10 runs: 2 to 5 s each on 4 vCPUs, summing to 30 s.", "Its runs, timed or not, include those on the perfect crystal, and the semilocal search for the defect's structures."]}}